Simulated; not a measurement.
{"formula": "AlSnO3", "space_group": "P-31m", "property": "relaxed structure and formation energy", "method": {"name": "r²SCAN", "program": "dft", "known_error": "On oxides and halides in our tests, it missed measured formation enthalpies by 0.07 eV per atom and volumes by 1% on average. Its competing phases and elements may have used any of our builds. Put on one zero, their energies agreed within 0.13 meV per atom in nine of ten, but about one magnetic run in fifty ended in another state."}, "notes": ["A learned potential took the relaxation's first steps, and DFT finished it. No distortion of lower symmetry was looked for, except any that an order of spins or orbitals brings, so the crystal may be unstable against one.", "The values with spin–orbit coupling rest on a further run, with no atom moved. All the others leave it out.", "The hull is built from a list of measured and predicted phases of these elements, in the same method. Most of those were relaxed by a learned potential and then loosely by DFT, which in a few left the potential's cell as it was.", "The formation energy is relative to fcc Al, grey Sn and O₂ molecules.", "The gap in r²SCAN is typically 20 to 30% too narrow, by our tests."], "structure": {"cell": {"a": 4.969, "c": 6.459}, "sites": [["Al", "2c", "1/3", "2/3", 0], ["Sn", "2e", 0, 0, 0.2839], ["O", "6k", 0.3636, 0, 0.161]], "relaxed_in": "r²SCAN", "before_relaxation": {"source": "a calculated one from the Alexandria database", "space_group": "P-31m", "cell": {"a": 5.033, "c": 6.497}, "sites": [["Al", "2c", "1/3", "2/3", 0], ["Sn", "2e", 0, 0, 0.2826], ["O", "6k", 0.3653, 0, 0.1617]]}}, "values": {"formation_energy_eV_per_atom": -2.373, "energy_above_hull_meV_per_atom": 122, "cohesive_energy_eV_per_atom": 5.45, "band_gap_eV": 2.64, "gap_is_direct": true, "least_direct_gap_eV": 2.64, "density_g_per_cm3": 4.66, "volume_Å3_per_atom": 13.81, "magnetic_order": "none", "formation_energy_with_spin_orbit_eV_per_atom": -2.37, "band_gap_with_spin_orbit_eV": 2.64, "least_direct_gap_with_spin_orbit_eV": 2.64, "dimensions_of_bonding": 3, "is_polar": false, "nearest_neighbours_Å": {"Al–O": 1.9, "Sn–O": 1.97}, "neighbours": {"Al": "6 O at 1.90 Å [AlO₆ octahedron, angles 82 to 93°]", "Sn": "3 O at 1.97 Å and 1 Sn at 2.79 Å [SnO₃, with angles of 105°]", "O": "2 Al at 1.90 Å and 1 Sn at 1.97 Å"}, "shortest_distances_of_other_pairs_Å": {"Al–Al": 2.87, "Al–Sn": 3.4}, "lowest_mixture_of_other_formulas": [{"formula": "Al2O3", "space_group": "R-3c", "share_of_atoms": 0.5, "formation_energy_eV_per_atom": -3.308, "structure_is_from": "the Materials Project"}, {"formula": "SnO2", "space_group": "P4_2/mnm", "share_of_atoms": 0.45, "formation_energy_eV_per_atom": -1.869, "structure_is_from": "the Materials Project"}, {"formula": "Sn", "share_of_atoms": 0.05}], "energy_above_that_mixture_meV_per_atom": 122}, "notes_on_the_results": {"notes": ["Through its 6 O, Al shares edges with 3 Al, and corners with 6 Sn. Through its 3 O, Sn shares corners with 6 Al.", "Another structure of this formula, one from the Materials Project in space group P2_1/c, lies 176 meV per atom above the crystal.", "No moments survive from a start with parallel spins.", "The band gap is direct, at A."]}, "run_times": {"relaxation_and_ground_state": ["The learned potential PET-MAD, first guess at the structure, which DFT may not use (10 atoms): 11 s on 4 vCPUs (AMD EPYC).", "r²SCAN single point, 3 runs (10 atoms): from 8 s (48 k-points) to 12 s (81 k-points, spin-polarised) on 4 vCPUs (AMD EPYC), summing to 30 s.", "r²SCAN relaxation (10 atoms, 81 k-points, 6 steps): 12 s on 4 vCPUs (AMD EPYC).", "r²SCAN single point with band energies, 2 runs (10 atoms, 81 k-points): 6 s (bands at 3 k-points) and 12 s (bands at 70 k-points) on 4 vCPUs (AMD EPYC).", "r²SCAN+SOC single point with band energies (10 atoms, 48 k-points, bands at 8 k-points): 14 s on 4 vCPUs (AMD EPYC).", "Together these used 5.7 vCPU-minutes."]}}